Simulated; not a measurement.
{"formula": "Bi1.5As0.5S3", "space_group": "Pnma", "property": "random alloy", "of": {"alloy": "(Bi1-xAsx)2S3", "x": 0.25}, "method": {"name": "r²SCAN+rVV10 on a special quasirandom cell of 120 atoms, at 0 K and without the entropy of mixing; the gap is HSE06's without spin–orbit coupling, self-consistent on one k-point, plus what a dense mesh adds in the end members, and with degenerate band edges averaged", "program": "The DFT code, and icet 4.0 for the arrangement", "known_error": "In our tests on 56 compounds of Tl, Pb or Bi, HSE06 without spin–orbit coupling missed the measured gap by 0.5 eV on average, and was usually too wide."}, "notes": ["A point with no name holds a band edge of an end member, and in the alloy may lie on a valley's slope.", "As is spread evenly over 2 kinds of site, though real atoms may prefer one.", "The formation energy is relative to rhombohedral Bi, grey As and orthorhombic S₈.", "Coordinates of k are in the reciprocal axes of the conventional cell."], "structure": {"cell": {"a": 11.371, "b": 3.893, "c": 11.153}, "sites": [[{"Bi": 0.75, "As": 0.25}, "4c", 0.0246, 0.25, 0.1738], [{"Bi": 0.75, "As": 0.25}, "4c", 0.3463, 0.25, 0.9628], ["S", "4c", 0.0484, 0.25, 0.629], ["S", "4c", 0.2117, 0.25, 0.3073], ["S", "4c", 0.3754, 0.25, 0.5588]], "relaxed_in": "r²SCAN+rVV10", "starting_structure": "one between the relaxed Bi2S3 and As2S3, both begun in the structure of Bi2S3, which is a measured one from the Crystallography Open Database"}, "values": {"band_gap_eV": 2.1, "band_gap_with_spin_orbit_eV": 1.66, "gap_type": "indirect", "valence_top_at": "near k = (0.33, 0, 0)", "conduction_bottom_at": "Γ", "least_direct_gap_eV": 2.21, "gaps_to_the_conduction_edge_at_other_points_eV": {"zone-boundary point k = (0.5, 0, 0.5)": 2.21, "near k = (0, 0.26, 0)": 2.26}, "bowing_at_this_x_eV": null, "end_members_gaps_in_this_structure_eV": {"Bi2S3": 1.98}, "mixing_energy_meV_per_atom": 0.6, "interaction_parameter_eV_per_shared_site": 0.008, "formation_energy_eV_per_atom": -0.371, "density_g_per_cm3": 6.02, "volume_Å3_per_atom": 24.69, "volume_above_vegards_law_percent": 1.5}, "ground_state": {"method": "r²SCAN+rVV10", "program": "dft", "energy_above_hull_meV_per_atom": 12}, "notes_on_the_results": {"notes": ["The gap with spin–orbit coupling is HSE06's, less the 0.44 eV that the coupling takes from r²SCAN+rVV10's gap in this cell.", "The bowing has no value, since the end members' structures differ too much. Taken as they stand, the gaps would give −0.41 eV.", "That figure is of the gap from near k = (0.33, 0, 0) to Γ, which is 1.98 eV in Bi2S3 and 2.14 in As2S3.", "In the form that it relaxes to, As2S3 has a gap of 1.80 eV.", "As2S3 keeps this space group, but differs much from Bi2S3 in its atoms' places or its cell's shape, and the mixing energy and Vegard's law are taken from that form.", "By a learned potential, As2S3 would distort in this structure and gain 20 meV per atom. Its energy and volume leave that out, while the alloy's cell was free to distort, so the mixing energy may be too low, and the departure from Vegard's law may be the distortion's.", "Among measured and predicted phases the hull is of Bi2S3 (Pnma) and As2S3 (P2_1/c), and lies 11 meV per atom below those end members.", "The structure is the supercell's average, in Bi2S3's symmetry, and the atoms lie up to 0.46 Å from its sites. A learned potential took the relaxation's first steps, and DFT finished it."]}, "run_times": {"this_property": ["r²SCAN+rVV10 single point, 2 runs (20 atoms): 8 s (12 k-points) and 31 s (20 k-points, spin-polarised) on 4 vCPUs.", "r²SCAN+rVV10 relaxation (20 atoms, 20 k-points, 7 steps): 17 s on 4 vCPUs (AMD EPYC 9R45).", "r²SCAN+rVV10 relaxation (20 atoms, 90 k-points, 2 steps): 17 s on 16 vCPUs (AMD EPYC).", "r²SCAN+rVV10 single point with band energies, 3 runs (20 atoms, 20 k-points): from 5 s (bands at 22 k-points) to 8 s (bands at 59 k-points) on 16 vCPUs (AMD EPYC), summing to 20 s.", "r²SCAN+rVV10 single point with band energies, 2 runs (20 atoms, 20 k-points, bands at 10 k-points): 9 to 11 s each on 4 vCPUs (AMD EPYC).", "r²SCAN+rVV10+SOC single point with band energies, 2 runs (20 atoms, 12 k-points): 13 s (bands at 16 k-points) and 18 s (with a search for the band edges over many further k-points) on 16 vCPUs (AMD EPYC).", "The learned potential PET-MAD, first guess at the structure, which DFT may not use (20 atoms): 13 s on 4 vCPUs (Intel Xeon).", "r²SCAN+rVV10 single point, 4 runs (20 atoms): from 42 s (24 k-points, spin-polarised) to 54 s (48 k-points) on 4 vCPUs (Intel Xeon), summing to 3.2 min.", "r²SCAN+rVV10 relaxation, 5 runs: from 5 s (20 atoms, 24 k-points, 2 steps) to 5.6 min (120 atoms, 2×2×2 k-mesh, 7 steps) on 16 vCPUs, summing to 6.2 min.", "r²SCAN+rVV10 relaxation (20 atoms, 12 k-points, 9 steps): 56 s on 4 vCPUs (Intel Xeon).", "r²SCAN+rVV10 single point with band energies, 4 runs: from 7 s (20 atoms, 24 k-points, bands at 15 k-points) to 2.3 min (120 atoms, 1 k-point, bands at 8 k-points) on 16 vCPUs (Intel Xeon), summing to 3.0 min.", "r²SCAN+rVV10 single point with band energies, 3 runs (20 atoms): from 13 s (6 k-points, bands at 5 k-points) to 30 s (24 k-points, bands at 10 k-points) on 4 vCPUs (Intel Xeon), summing to 57 s.", "The learned potential PET-MAD, relaxations of the shaken end members, with the choice of their supercell (120 atoms): 2.4 min on 4 vCPUs (Intel Xeon).", "HSE06 single point with band energies, 2 runs (20 atoms, bands at 5 k-points): 24 s (24 k-points) and 24 s (32 k-points) on 32 vCPUs (Intel Xeon).", "HSE06 single point with band energies, 2 runs (20 atoms, 6 k-points, bands at 5 k-points): 41 to 61 s each on 16 vCPUs (Intel Xeon).", "icet and the learned potential PET-MAD, search for a special quasirandom structure, and its relaxation to start DFT from (120 atoms): 71 s on 4 vCPUs (Intel Xeon).", "r²SCAN+rVV10+SOC single point with band energies, 3 runs: from 13 s (20 atoms, 6 k-points, bands at 5 k-points) to 3.8 min (120 atoms, 1 k-point, bands at 2 k-points) on 16 vCPUs (Intel Xeon), summing to 4.3 min.", "HSE06 single point with unfolded bands (120 atoms, 1 k-point, bands at 5 k-points): 71 min on 32 vCPUs (Intel Xeon).", "Together these used 43 vCPU-hours.", "Of these, the runs added for a random alloy's supercell (methods run: r²SCAN+rVV10, a learned potential, HSE06, r²SCAN+rVV10+SOC) used 43 vCPU-hours.", "A calculation may also rest on runs that weren't added for it.", "Its runs, timed or not, include those on its pure end members."]}}